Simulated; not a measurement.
{"material": "Ruddlesden–Popper Sr₅Ti₄O₁₃ with 2 Al for Ti and 1 O vacancy in 2 formula units, in the lowest arrangement found, stress-free", "wanted": "its permittivity, soft modes and gap, as a capacitor's dielectric", "method": "Plane-wave PAW DFT in VASP 6.6.1 (a patched build, r10), at 0 K and without spin, in a neutral periodic cell, Sr₁₀Ti₆Al₂O₂₅. It has a cutoff of 600 eV, mostly the GW potentials, a correction for Pulay stress, and 16 k-points, moved a quarter of a step off Γ. The learned potential PET-MAD relaxed all 104 distinct arrangements of the added and missing atoms. It then searched for distortions from 222 shaken starts, and PBEsol relaxed its lowest 6 minima and went on from the lowest. The arrangements had two searches, of which the second and longer favoured symmetric ones, and replaced the first only if PBEsol put it 3 meV per formula unit lower. Each functional relaxed the atoms and the lattice itself, and went on downhill wherever a vibration at Γ was unstable, alone or with a strain, whose stiffness was taken from the learned potential. So only distortions with this cell's period were tried. Force constants are by central differences: along all 126 directions in PBEsol, and along the soft and polar ones (25 in r²SCAN+rVV10 and 26 in the LDA) in the others, with PBEsol's between the rest. Optical permittivities and Born charges are by perturbation theory, which VASP doesn't have for meta-GGAs. So each permittivity that is labelled r²SCAN+rVV10 has that functional's structure and forces, but PBEsol's optical part and Born charges on that structure. For fields of 1 MV/cm, the atoms are relaxed at fixed strain under the field's forces on their zero-field Born charges, with the symmetry that the field leaves. Gaps are on a finer mesh through Γ. A hybrid's is for the r²SCAN+rVV10 structure, as PBEsol's gap there plus the hybrid's change from it on a coarse mesh. The dielectric-dependent hybrid is PBE0 with its share of exact exchange set to 1 over PBEsol's mean optical permittivity there.", "definitions": "Permittivities are relative and at fixed strain, for one domain with classical ions at 0 K, and have no part from moving walls, hopping defects or carriers. a, b and c are the conventional axes of the ideal Ruddlesden–Popper structure, as this cell deforms them. Where it shears them, values along a, b and c are along the three perpendicular directions that lie nearest to them. A mean is a third of the trace. A numerical range is for every force constant being 0.1 eV/Å² stiffer or softer, and a permittivity is given as over a value where a direction that carries a dipole is too flat to resolve. The permittivity between two fields is the change in electric displacement over the change in field, each applied to the relaxed cell. An axis's soft mode is the lowest transverse vibration that gives at least a tenth of the ions' permittivity along it, or else the one that gives most. Where several give about a tenth, a slight change in the forces can change which that is. A negative frequency is an imaginary one. A polar distortion is one that allows a polarisation which the ions on their ideal sites wouldn't, and may be only a dopant's off-centring. Shifts are from the nearest ideal sites, less the anions' mean shift. Their polarisation has no part from the electrons, and includes that of the atoms that move around a dopant or vacancy, which isn't ferroelectricity. Space groups hold within 0.012 Å, and coordinations are Hoppe's effective ones. A cell's framework is the bonds of the cations on Ti's sites, up to 1.3 times each one's mean length. The cell counts as its phase while it keeps most of the ideal framework's bonds, gains few others, and keeps roughly its shape, so it may be tilted, distorted, or rebuilt around a dopant.", "known_errors": ["Against measurements, where the first method is judged by marks that were set beforehand. In these checks alone, a cell with any polar distortion counts as having a 1/ε of 0, since none of the measured crystals is ferroelectric.", "1/ε of titanates and KTaO₃ at room temperature, in r²SCAN+rVV10, PBEsol and the LDA: 5 values are off by a mean 46%, 61% and 32%, or with signs −43%, −61% and −12% (mark 20%). That misses. Scored again afterwards, with each polar cell's own permittivity: 5 values are off by a mean 36%, 42% and 32%, or with signs −33%, −41% and −12%.", "1/ε of rutile, titanates and BaZrO₃ under 50 K, in r²SCAN+rVV10, PBEsol and the LDA: 6 values are off by a mean 32%, 49% and 31%, or with signs −27%, −49% and −2.7% (mark 20%). That misses.", "1/ε between undoped oxides or their axes, in r²SCAN+rVV10, PBEsol and the LDA: 20 changes are off by 23%, 24% and 26% of their mean size (mark 50%); the sign is right in 20, 20 and 20 of 20 (mark 80%). That passes. Scored again afterwards, with each polar cell's own permittivity: 20 changes are off by 24%, 26% and 26% of their mean size; the sign is right in 20, 19 and 20 of 20.", "1/ε with doping or alloying, in rutile, perovskites and MgO, where Al in rutile has only a sign, in r²SCAN+rVV10, PBEsol and the LDA: 7 changes are off by 132%, 122% and 136% of their mean size (mark 50%); the sign is right in 8, 5 and 7 of 10 (mark 80%). That misses. Scored again afterwards, with each polar cell's own permittivity: 7 changes are off by 62%, 72% and 63% of their mean size; the sign is right in 8, 6 and 7 of 10.", "Whether a crystal, alloy or strained film is ferroelectric when cold, in r²SCAN+rVV10, PBEsol and the LDA: it's right in 17, 15 and 17 of 19 (mark 80%). That passes.", "SrTiO₃'s permittivity between ±1 MV/cm at room temperature, from a fit that is probably extrapolated, and which of two directions in rutile a field lowers more, in r²SCAN+rVV10, PBEsol and the LDA: 1 value is off by 39%, 54% and 17%, or with signs 39%, 54% and 17% (mark 30%); the sign is right in 1, 1 and 1 of 1 (mark 100%). That misses.", "Undoped oxides' soft modes at room temperature, in r²SCAN+rVV10, PBEsol and the LDA: 11 values are off by a mean 17%, 27% and 15%, or with signs −14%, −27% and −9% (mark 15%). That misses.", "Undoped oxides' lattice constants at room temperature, in r²SCAN+rVV10, PBEsol and the LDA: 12 values are off by a mean 0.2%, 0.3% and 1.2%, or with signs −0.2%, −0.3% and −1.2% (mark 0.5%). That passes.", "Undoped oxides' optical permittivity, which for the first method is PBEsol's on its structure, in r²SCAN+rVV10, PBEsol and the LDA: 7 values are off by a mean 15%, 16% and 15%, or with signs 15%, 16% and 15% (mark 10%). That misses.", "Undoped oxides' gaps, mostly optical ones, in HSE06, the dielectric-dependent hybrid, r²SCAN+rVV10, PBEsol and the LDA: 18 values are off by a mean 8%, 6%, 29%, 42% and 40%, or with signs −2.6%, 3.0%, −29%, −42% and −40% (mark 10%); 11 changes are off by 38%, 20%, 38%, 48% and 43% of their mean size (mark 50%); the sign is right in 10, 11, 10, 9 and 10 of 11 (mark 80%). That passes.", "A ferroelectric cell's permittivity is that of one frozen domain. So a dopant or strain that makes it more polar can lower it here, and yet raise it at room temperature, by bringing the Curie point nearer. No such permittivity has a check against measurements.", "A finer k-mesh moved a soft mode's force constant by up to 0.1 eV/Å² in rutile, anatase and SrTiO₃, which is about 3% of a permittivity of 100, and 30% of one of 1,000. Equivalent axes can differ by as much. Four cases were repeated whole on finer meshes, which moved their gaps by under 1%.", "In the first 63 repeats in Quantum ESPRESSO, with other potentials, PBEsol's 1/ε differed by a median 3%. Soft crystals differed more: KTaO₃'s permittivity was about 330 here and 2,500 there, and BaO's 109 and 75.", "A doped cell is one arrangement, and not an average over them. So the arrangement, and the cell's shape, can decide the sign of a change, and of a trend with the share.", "The learned potential slightly favours polar forms. Of the first 135 cells that were searched again from another seed, two ended lower, by 1 and 4 meV per formula unit. "], "doubts": ["Some of these results are doubtful; see the notes after them."], "static_permittivity_along_a_b_c": {"r²SCAN+rVV10": [88.8, 89.5, 30.5], "PBEsol": [130, 133, 32.4], "LDA": [79.5, 80.6, 29.4]}, "mean_static_permittivity": {"r²SCAN+rVV10": 69.6, "PBEsol": 98.4, "LDA": 63.2}, "principal_static_permittivities": {"r²SCAN+rVV10": [30.5, 88.4, 89.8], "PBEsol": [32.4, 127, 136], "LDA": [29.4, 78.9, 81.2]}, "optical_permittivity_along_a_b_c": {"PBEsol on the r²SCAN+rVV10 structure": [5.24, 5.24, 5.1], "PBEsol": [5.23, 5.23, 5.1], "LDA": [5.23, 5.23, 5.13]}, "along b (the most polarisable axis in PBEsol)": {"static_permittivity's_numerical_range": {"r²SCAN+rVV10": [84.7, 95.0], "PBEsol": [121, 148], "LDA": [76.6, 85.3]}, "permittivity_between_fields_of_±1_MV_per_cm": {"r²SCAN+rVV10": 73.8, "PBEsol": 87.8, "LDA": 70.3}, "polarisation_gained_in_each_field_uC_per_cm2": {"r²SCAN+rVV10": [6.45, 6.45], "PBEsol": [7.69, 7.69], "LDA": [6.13, 6.13]}, "energy_stored_in_each_field_J_per_cm3": {"r²SCAN+rVV10": [2.94, 2.94], "PBEsol": [3.27, 3.27], "LDA": [2.87, 2.87]}}, "soft_mode_along_a_b_c_per_cm": {"r²SCAN+rVV10": [103, 103, 178], "PBEsol": [59, 59, 170], "LDA": [104, 102, 180]}, "its_share_of_the_ions'_permittivity": {"r²SCAN+rVV10": [0.17, 0.15, 0.27], "PBEsol": [0.12, 0.14, 0.29], "LDA": [0.16, 0.2, 0.28]}, "the_cell's_lowest_and_highest_optical_vibration_per_cm": {"PBEsol": [59, 840]}, "gap_eV": {"r²SCAN+rVV10": 1.78, "PBEsol": 1.39, "LDA": 1.4, "HSE06": 2.94, "dielectric-dependent hybrid": 3.14}, "dielectric-dependent_hybrid's_share_of_exact_exchange": 0.193, "space_group": {"r²SCAN+rVV10": "C2, whose arrangement is itself polar", "PBEsol": "C2, whose arrangement is itself polar", "LDA": "C2, whose arrangement is itself polar"}, "a_b_c_A": {"r²SCAN+rVV10": [3.85, 3.85, 35.939], "PBEsol": [3.846, 3.846, 35.871], "LDA": [3.809, 3.809, 35.539]}, "angles_deg": {"r²SCAN+rVV10": [90.0, 90.0, 90.0], "PBEsol": [90.0, 90.0, 90.0], "LDA": [90.0, 90.0, 90.0]}, "volume_per_formula_unit_A3": {"r²SCAN+rVV10": 266.36, "PBEsol": 265.32, "LDA": 257.83}, "mean_polar_shift_of_Ti_along_a_b_c_A": {"r²SCAN+rVV10": [0.0, 0.0, 0.033], "PBEsol": [0.0, 0.0, 0.037], "LDA": [0.0, 0.0, 0.033]}, "polarisation_of_the_ions'_shifts_by_formal_charges_uC_per_cm2": {"r²SCAN+rVV10": 2.9, "PBEsol": 3.3, "LDA": 2.9}, "mean_angle_at_the_anions_that_join_octahedra_deg": {"r²SCAN+rVV10": 172.1, "PBEsol": 171.4, "LDA": 171.0}, "what_explains_them_in_r²SCAN+rVV10": {"by_element": {"Sr": {"mean_bond_A": 2.691, "shortest_bond_A": 2.397, "coordination": 10.1, "largest_shift_A": 0.08, "mean_PBEsol_born_charge_along_a_b_c_e": [2.43, 2.43, 2.69]}, "Ti": {"mean_bond_A": 1.951, "shortest_bond_A": 1.897, "coordination": 5.9, "largest_shift_A": 0.09, "mean_PBEsol_born_charge_along_a_b_c_e": [6.61, 6.61, 6.09]}, "Al": {"mean_bond_A": 1.855, "shortest_bond_A": 1.77, "coordination": 4.9, "largest_shift_A": 0.26, "mean_PBEsol_born_charge_along_a_b_c_e": [3.96, 3.96, 2.4]}, "O": {"largest_shift_A": 0.21, "mean_PBEsol_born_charge_along_a_b_c_e": [-2.88, -2.88, -2.73]}}, "framework's_bonds": {"ideal": 46, "lost": 0, "new": 0}, "cations_on_the_sites_beside_each_anion_vacancy": ["Al Al"], "valence_edge": {"over_the_mean_potential_at_the_oxygen_cores_eV": 122.53, "elements'_shares": {"O": 0.98}}, "conduction_edge": {"over_the_mean_potential_at_the_oxygen_cores_eV": 124.31, "elements'_shares": {"Ti": 0.95}}}, "changes": {"from": "Ruddlesden–Popper Sr₅Ti₄O₁₃, stress-free", "1000 over the mean static permittivity": {"r²SCAN+rVV10": 11.9, "PBEsol": 9.1, "LDA": 11.0, "methods_agree_on_the_sign": "yes"}, "the permittivity between fields of ±1 MV/cm along the most polarisable axis": {"r²SCAN+rVV10": -93.2, "PBEsol": -103.2, "LDA": -79.7, "methods_agree_on_the_sign": "yes"}, "the gap, in eV": {"r²SCAN+rVV10": -0.47, "PBEsol": -0.45, "LDA": -0.44, "HSE06": -0.44, "dielectric-dependent hybrid": -0.25, "methods_agree_on_the_sign": "yes"}}, "r²SCAN+rVV10_structure": {"cell_A": [[3.85, 3.85, 0.0], [3.85, -3.85, 0.0], [-1.925, -1.925, -17.969]], "fractional_positions": {"Sr": "0.2111 0.5000 0.4221; 0.1079 0.5000 0.2158; 0.0018 0.5000 0.0036; 0.7111 0.0000 0.4223; 0.2863 0.0000 0.5726; 0.6079 0.0000 0.2159; 0.3917 0.0000 0.7834; 0.5018 0.0000 0.0036; 0.7857 0.5000 0.5715; 0.8916 0.5000 0.7832", "Ti": "0.3352 0.5000 0.6703; 0.4452 0.5000 0.8904; 0.8354 0.0000 0.6709; 0.9457 0.0000 0.8915; 0.6617 0.5000 0.3235; 0.5558 0.5000 0.1116", "Al": "0.1698 0.0000 0.3397; 0.0489 0.0000 0.0979", "O": "0.0919 0.2452 0.6736; 0.0813 0.7443 0.6735; 0.1699 0.2779 0.8926; 0.2243 0.7764 0.8926; 0.2813 0.5000 0.5626; 0.3917 0.5000 0.7833; 0.3999 0.2402 0.3199; 0.5922 0.2557 0.6735; 0.2996 0.2389 0.1161; 0.6683 0.2236 0.8926; 0.2196 0.0000 0.4392; 0.7813 0.0000 0.5627; 0.8915 0.0000 0.7830; 0.9997 0.0000 0.9993; 0.4001 0.7600 0.3199; 0.5818 0.7548 0.6736; 0.2970 0.7585 0.1161; 0.7227 0.7221 0.8926; 0.9200 0.7598 0.3199; 0.9198 0.2400 0.3199; 0.8165 0.7611 0.1161; 0.8191 0.2415 0.1161; 0.7160 0.5000 0.4320; 0.6089 0.5000 0.2179; 0.5024 0.5000 0.0047"}}, "notes_on_the_results": {"doubts": ["In r²SCAN+rVV10 and PBEsol the cell is polar, so its permittivity may be a frozen ferroelectric's, and far from that at room temperature."]}, "run_times": ["a search with the learned potential PET-MAD (43 atoms): 235 s on 16 vCPUs (Intel Xeon).", "a search with the learned potential PET-MAD (43 atoms): 456 s on 32 vCPUs (AMD EPYC).", "PBEsol relaxation in VASP, 7 runs (43 atoms): 559 to 1,032 s each on 32 vCPUs (AMD EPYC).", "PBEsol forces on displaced atoms in VASP, 20 runs (43 atoms): 998 to 2,847 s each on 32 vCPUs (AMD EPYC, Intel Xeon).", "r²SCAN+rVV10 relaxation in VASP (43 atoms): 2,931 s on 32 vCPUs (Intel Xeon).", "PBEsol permittivity and Born charges by perturbation theory in VASP, 2 runs (43 atoms): 3,987 to 5,076 s each on 32 vCPUs (Intel Xeon).", "r²SCAN+rVV10 forces on displaced atoms in VASP, 20 runs (43 atoms): 894 to 1,566 s each on 32 vCPUs (AMD EPYC, Intel Xeon).", "r²SCAN+rVV10 relaxation under constant forces in VASP, 2 runs (43 atoms): 1,784 to 3,108 s each on 32 vCPUs (AMD EPYC).", "r²SCAN+rVV10 levels on a fine mesh in VASP (43 atoms): 544 s on 32 vCPUs (AMD EPYC).", "PBEsol relaxation under constant forces in VASP, 2 runs (43 atoms): 873 to 1,283 s each on 32 vCPUs (AMD EPYC, Intel Xeon).", "PBEsol levels on a fine mesh in VASP, 2 runs (43 atoms): 415 to 473 s each on 32 vCPUs (Intel Xeon).", "LDA relaxation in VASP (43 atoms): 601 s on 32 vCPUs (Intel Xeon).", "LDA forces on displaced atoms in VASP, 6 runs (43 atoms): 945 to 2,059 s each on 32 vCPUs (AMD EPYC, Intel Xeon).", "LDA permittivity and Born charges by perturbation theory in VASP (43 atoms): 4,380 s on 32 vCPUs (Intel Xeon).", "LDA relaxation under constant forces in VASP (43 atoms): 690 s on 32 vCPUs (Intel Xeon).", "LDA levels on a fine mesh in VASP (43 atoms): 515 s on 32 vCPUs (Intel Xeon).", "HSE06 single point in VASP (43 atoms): 3,242 s on 32 vCPUs (AMD EPYC).", "dielectric-dependent hybrid single point in VASP (43 atoms): 2,241 s on 32 vCPUs (AMD EPYC)."]}